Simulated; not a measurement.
{"formula": "VCoGe", "space_group": "F-43m", "property": "second-order optical susceptibility", "method": {"name": "r²SCAN perturbation theory to third order, for the electrons at low frequency with the ions held", "program": "The DFT code, with our own scripts for the figures over directions", "known_error": "In our tests on CdTe, ZnGeP₂, GaAs and ZnO, whose gaps in r²SCAN are under 1.5 eV, the largest entries were 1.2, 1.2, 1.35 and 3.2 times those measured with infrared light (ZnO's by Zu et al., arXiv:2304.14532), and a smaller entry was far rougher."}, "notes": ["The response has local fields but no excitons, and keeps r²SCAN's own gap, which is about 0.9 eV on its k-mesh, though a mesh can miss the band edges.", "d is half of χ⁽²⁾, in Voigt's notation with x, y and z along a, b and c. Symmetry, and Kleinman's at low frequency, gives the entries that aren't listed, and all change sign in the inverted crystal.", "A powder's d is Kurtz and Perry's root mean square over orientations, which ignores phase matching. The largest d is a size, without its sign.", "A direction in square brackets is a lattice vector's.", "The remaining notes are on the crystal's structure and ground state.", "In an intermetallic compound, boride, carbide or silicide of a transition metal, the gap in r²SCAN can be too wide as well as too narrow."], "structure": {"cell": {"a": 5.469}, "sites": [["V", "4a", 0, 0, 0], ["Co", "4c", 0.25, 0.25, 0.25], ["Ge", "4b", 0.5, 0.5, 0.5]], "relaxed_in": "r²SCAN", "starting_structure": "a calculated one from the Open Quantum Materials Database"}, "values": {"powder_d_pm_per_V": 120, "largest_d_with_pump_and_harmonic_polarised_alike_pm_per_V": 164, "light_polarised_for_that_d": "along [111]", "d_pm_per_V": {"d14": 142}, "refractive_index": 4.994, "miller_ratio_pm_per_V": 0.009}, "ground_state": {"method": "r²SCAN", "program": "dft", "energy_above_hull_meV_per_atom": 0, "magnetic_order": "none"}, "notes_on_the_results": {"notes": ["Miller's ratio is the powder's d over the cube of the mean linear susceptibility. The run bounds its own numerical error at 0.43 pm/V in an entry of d."]}, "run_times": {"this_property": ["r²SCAN DFPT Raman tensors and χ⁽²⁾ with their ground state (3 atoms, 6×6×6 k-mesh, 11×11×11 k-mesh for the density and further k-points of its own for the field's response): 20 s on 16 vCPUs (AMD EPYC)."]}}